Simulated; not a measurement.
{"series": "Monolayers of SnS's type, with Ge and S above, Ge and X below", "what_changes": "the element X", "about": "These values are gathered from the members' own records, and the series may have further members that aren't given here. A pair of members is compared in the methods that have both. The methods disagree on it if two put it in opposite orders, each by more than any stated margin, and it's otherwise too close to tell if one is within that margin. Signs are counted likewise. A percentage is null where the mean size is within the margin. Agreement between methods doesn't show that they're right.", "quantities": [{"quantity": "the size of the polarisation along x, in pC/m", "methods_and_checks": ["Plane-wave PAW DFT in VASP, for free-standing layers with static nuclei, each in its method's own structure. Any values in HSE06 or the RPA are instead single points on the r²SCAN+rVV10 structures. Each layer's type of structure is assumed, and it may never have been made in that form. The layer has two puckered planes, in a rectangular cell of 4 atoms. Its polar shift is the metals' along x (armchair), against the chalcogens that they face across the layer. The barrier is the top of the path over the polar form, with that form's lattice held. A free lattice could instead turn its polar axis by way of the form with the shift along the diagonal, which lies far lower. Polarisations, energies and gaps weren't checked against measurements. r²SCAN+rVV10's polar displacements are 21% off those measured in bulk crystals."], "members": [{"member": "GeS", "r²SCAN+rVV10": 548.0, "r²SCAN": 557.0, "PBEsol": 366.0, "LDA": 357.0, "HSE06": 545.0}, {"member": "Ge₂SSe (Ge and S above, Ge and Se below)", "note": "In r²SCAN+rVV10 another form lies lower. Its own record lists a doubt.", "r²SCAN+rVV10": 524.0, "r²SCAN": 536.0, "PBEsol": 330.0, "LDA": 328.0, "HSE06": 520.0}, {"member": "Ge₂STe (Ge and S above, Ge and Te below)", "note": "In r²SCAN+rVV10, r²SCAN, PBEsol and LDA another form lies lower. In PBEsol and LDA its energies are single points with 20×20 k-points, which is finer than in most cases. Its own record lists a doubt.", "r²SCAN+rVV10": 463.0, "r²SCAN": 490.0, "PBEsol": 355.0, "LDA": 359.0, "HSE06": 456.0}], "agreement": {"margin": 2.0, "all methods": {"on_each_member's_sign": {"agree": 3, "disagree": 0}, "on_each_pair's_order": {"agree": 1, "disagree": 1, "too_close_to_tell": 1}}, "r²SCAN against r²SCAN+rVV10": {"on_each_member's_sign": {"agree": 3, "disagree": 0}, "on_each_pair's_order": {"agree": 3, "disagree": 0}, "mean_difference": 16.0, "mean_absolute_difference_as_percent_of_the_mean_size": 3.1, "mean_absolute_difference_in_changes_between_members_as_percent_of_their_mean_size": 21.2}, "PBEsol against r²SCAN+rVV10": {"on_each_member's_sign": {"agree": 3, "disagree": 0}, "on_each_pair's_order": {"agree": 2, "disagree": 1}, "mean_difference": -161.0, "mean_absolute_difference_as_percent_of_the_mean_size": 31.5, "mean_absolute_difference_in_changes_between_members_as_percent_of_their_mean_size": 101.2}, "LDA against r²SCAN+rVV10": {"on_each_member's_sign": {"agree": 3, "disagree": 0}, "on_each_pair's_order": {"agree": 1, "disagree": 1, "too_close_to_tell": 1}, "mean_difference": -164.0, "mean_absolute_difference_as_percent_of_the_mean_size": 32.0, "mean_absolute_difference_in_changes_between_members_as_percent_of_their_mean_size": 108.2}, "HSE06 against r²SCAN+rVV10": {"on_each_member's_sign": {"agree": 3, "disagree": 0}, "on_each_pair's_order": {"agree": 3, "disagree": 0}, "mean_difference": -4.67, "mean_absolute_difference_as_percent_of_the_mean_size": 0.9, "mean_absolute_difference_in_changes_between_members_as_percent_of_their_mean_size": 4.7}}}, {"quantity": "the barrier to uniform reversal with the lattice held, in meV per cell", "methods_and_checks": ["Plane-wave PAW DFT in VASP, for free-standing layers with static nuclei, each in its method's own structure. Any values in HSE06 or the RPA are instead single points on the r²SCAN+rVV10 structures. Each layer's type of structure is assumed, and it may never have been made in that form. The layer has two puckered planes, in a rectangular cell of 4 atoms. Its polar shift is the metals' along x (armchair), against the chalcogens that they face across the layer. The barrier is the top of the path over the polar form, with that form's lattice held. A free lattice could instead turn its polar axis by way of the form with the shift along the diagonal, which lies far lower. Polarisations, energies and gaps weren't checked against measurements. r²SCAN+rVV10's polar displacements are 21% off those measured in bulk crystals."], "members": [{"member": "GeS", "r²SCAN+rVV10": 597.3, "r²SCAN": 678.17, "PBEsol": 92.61, "LDA": 73.29, "HSE06": 570.26}, {"member": "Ge₂SSe (Ge and S above, Ge and Se below)", "note": "In r²SCAN+rVV10 another form lies lower. Its own record lists a doubt.", "r²SCAN+rVV10": 594.57, "r²SCAN": 689.68, "PBEsol": 60.71, "LDA": 51.52, "HSE06": 571.13}, {"member": "Ge₂STe (Ge and S above, Ge and Te below)", "note": "In r²SCAN+rVV10, r²SCAN, PBEsol and LDA another form lies lower. In PBEsol and LDA its energies are single points with 20×20 k-points, which is finer than in most cases. Its own record lists a doubt.", "r²SCAN+rVV10": 397.83, "r²SCAN": 560.96, "PBEsol": 107.86, "LDA": 95.57, "HSE06": 401.21}], "agreement": {"margin": 0.5, "all methods": {"on_each_member's_sign": {"agree": 3, "disagree": 0}, "on_each_pair's_order": {"agree": 0, "disagree": 3}}, "r²SCAN against r²SCAN+rVV10": {"on_each_member's_sign": {"agree": 3, "disagree": 0}, "on_each_pair's_order": {"agree": 2, "disagree": 1}, "mean_difference": 113.0, "mean_absolute_difference_as_percent_of_the_mean_size": 21.3, "mean_absolute_difference_in_changes_between_members_as_percent_of_their_mean_size": 41.2}, "PBEsol against r²SCAN+rVV10": {"on_each_member's_sign": {"agree": 3, "disagree": 0}, "on_each_pair's_order": {"agree": 1, "disagree": 2}, "mean_difference": -443.0, "mean_absolute_difference_as_percent_of_the_mean_size": 83.6, "mean_absolute_difference_in_changes_between_members_as_percent_of_their_mean_size": 122.3}, "LDA against r²SCAN+rVV10": {"on_each_member's_sign": {"agree": 3, "disagree": 0}, "on_each_pair's_order": {"agree": 1, "disagree": 2}, "mean_difference": -456.0, "mean_absolute_difference_as_percent_of_the_mean_size": 86.1, "mean_absolute_difference_in_changes_between_members_as_percent_of_their_mean_size": 120.7}, "HSE06 against r²SCAN+rVV10": {"on_each_member's_sign": {"agree": 3, "disagree": 0}, "on_each_pair's_order": {"agree": 2, "disagree": 1}, "mean_difference": -15.7, "mean_absolute_difference_as_percent_of_the_mean_size": 3.4, "mean_absolute_difference_in_changes_between_members_as_percent_of_their_mean_size": 15.3}}}, {"quantity": "the energy with no polar shift over the polar form's, on that form's lattice, in meV per cell", "methods_and_checks": ["Plane-wave PAW DFT in VASP, for free-standing layers with static nuclei, each in its method's own structure. Any values in HSE06 or the RPA are instead single points on the r²SCAN+rVV10 structures. Each layer's type of structure is assumed, and it may never have been made in that form. The layer has two puckered planes, in a rectangular cell of 4 atoms. Its polar shift is the metals' along x (armchair), against the chalcogens that they face across the layer. The barrier is the top of the path over the polar form, with that form's lattice held. A free lattice could instead turn its polar axis by way of the form with the shift along the diagonal, which lies far lower. Polarisations, energies and gaps weren't checked against measurements. r²SCAN+rVV10's polar displacements are 21% off those measured in bulk crystals."], "members": [{"member": "GeS", "r²SCAN+rVV10": 871.5, "r²SCAN": 1006.83, "PBEsol": 99.54, "LDA": 80.82, "HSE06": 824.44}, {"member": "Ge₂SSe (Ge and S above, Ge and Se below)", "note": "In r²SCAN+rVV10 another form lies lower. Its own record lists a doubt.", "r²SCAN+rVV10": 757.12, "r²SCAN": 910.21, "PBEsol": 77.36, "LDA": 67.57, "HSE06": 717.1}, {"member": "Ge₂STe (Ge and S above, Ge and Te below)", "note": "In r²SCAN+rVV10, r²SCAN, PBEsol and LDA another form lies lower. In PBEsol and LDA its energies are single points with 20×20 k-points, which is finer than in most cases. Its own record lists a doubt.", "r²SCAN+rVV10": 496.58, "r²SCAN": 709.82, "PBEsol": 160.59, "LDA": 144.39, "HSE06": 494.91}], "agreement": {"margin": 0.5, "all methods": {"on_each_member's_sign": {"agree": 3, "disagree": 0}, "on_each_pair's_order": {"agree": 1, "disagree": 2}}, "r²SCAN against r²SCAN+rVV10": {"on_each_member's_sign": {"agree": 3, "disagree": 0}, "on_each_pair's_order": {"agree": 3, "disagree": 0}, "mean_difference": 167.0, "mean_absolute_difference_as_percent_of_the_mean_size": 23.6, "mean_absolute_difference_in_changes_between_members_as_percent_of_their_mean_size": 20.8}, "PBEsol against r²SCAN+rVV10": {"on_each_member's_sign": {"agree": 3, "disagree": 0}, "on_each_pair's_order": {"agree": 1, "disagree": 2}, "mean_difference": -596.0, "mean_absolute_difference_as_percent_of_the_mean_size": 84.1, "mean_absolute_difference_in_changes_between_members_as_percent_of_their_mean_size": 116.3}, "LDA against r²SCAN+rVV10": {"on_each_member's_sign": {"agree": 3, "disagree": 0}, "on_each_pair's_order": {"agree": 1, "disagree": 2}, "mean_difference": -611.0, "mean_absolute_difference_as_percent_of_the_mean_size": 86.2, "mean_absolute_difference_in_changes_between_members_as_percent_of_their_mean_size": 117.0}, "HSE06 against r²SCAN+rVV10": {"on_each_member's_sign": {"agree": 3, "disagree": 0}, "on_each_pair's_order": {"agree": 3, "disagree": 0}, "mean_difference": -29.6, "mean_absolute_difference_as_percent_of_the_mean_size": 4.2, "mean_absolute_difference_in_changes_between_members_as_percent_of_their_mean_size": 12.1}}}, {"quantity": "the polar shift along x, in Å", "methods_and_checks": ["Plane-wave PAW DFT in VASP, for free-standing layers with static nuclei, each in its method's own structure. Any values in HSE06 or the RPA are instead single points on the r²SCAN+rVV10 structures. Each layer's type of structure is assumed, and it may never have been made in that form. The layer has two puckered planes, in a rectangular cell of 4 atoms. Its polar shift is the metals' along x (armchair), against the chalcogens that they face across the layer. The barrier is the top of the path over the polar form, with that form's lattice held. A free lattice could instead turn its polar axis by way of the form with the shift along the diagonal, which lies far lower. Polarisations, energies and gaps weren't checked against measurements. r²SCAN+rVV10's polar displacements are 21% off those measured in bulk crystals."], "members": [{"member": "GeS", "r²SCAN+rVV10": 0.688, "r²SCAN": 0.739, "PBEsol": 0.348, "LDA": 0.32}, {"member": "Ge₂SSe (Ge and S above, Ge and Se below)", "note": "In r²SCAN+rVV10 another form lies lower. Its own record lists a doubt.", "r²SCAN+rVV10": 0.647, "r²SCAN": 0.706, "PBEsol": 0.308, "LDA": 0.29}, {"member": "Ge₂STe (Ge and S above, Ge and Te below)", "note": "In r²SCAN+rVV10, r²SCAN, PBEsol and LDA another form lies lower. In PBEsol and LDA its energies are single points with 20×20 k-points, which is finer than in most cases. Its own record lists a doubt.", "r²SCAN+rVV10": 0.535, "r²SCAN": 0.628, "PBEsol": 0.353, "LDA": 0.336}], "agreement": {"margin": 0.01, "all methods": {"on_each_member's_sign": {"agree": 3, "disagree": 0}, "on_each_pair's_order": {"agree": 1, "disagree": 2}}, "r²SCAN against r²SCAN+rVV10": {"on_each_member's_sign": {"agree": 3, "disagree": 0}, "on_each_pair's_order": {"agree": 3, "disagree": 0}, "mean_difference": 0.0677, "mean_absolute_difference_as_percent_of_the_mean_size": 10.9, "mean_absolute_difference_in_changes_between_members_as_percent_of_their_mean_size": 27.5}, "PBEsol against r²SCAN+rVV10": {"on_each_member's_sign": {"agree": 3, "disagree": 0}, "on_each_pair's_order": {"agree": 1, "disagree": 1, "too_close_to_tell": 1}, "mean_difference": -0.287, "mean_absolute_difference_as_percent_of_the_mean_size": 46.0, "mean_absolute_difference_in_changes_between_members_as_percent_of_their_mean_size": 103.3}, "LDA against r²SCAN+rVV10": {"on_each_member's_sign": {"agree": 3, "disagree": 0}, "on_each_pair's_order": {"agree": 1, "disagree": 2}, "mean_difference": -0.308, "mean_absolute_difference_as_percent_of_the_mean_size": 49.4, "mean_absolute_difference_in_changes_between_members_as_percent_of_their_mean_size": 110.5}}}, {"quantity": "the gap, in eV", "methods_and_checks": ["Plane-wave PAW DFT in VASP, for free-standing layers with static nuclei, each in its method's own structure. Any values in HSE06 or the RPA are instead single points on the r²SCAN+rVV10 structures. Each layer's type of structure is assumed, and it may never have been made in that form. The layer has two puckered planes, in a rectangular cell of 4 atoms. Its polar shift is the metals' along x (armchair), against the chalcogens that they face across the layer. The barrier is the top of the path over the polar form, with that form's lattice held. A free lattice could instead turn its polar axis by way of the form with the shift along the diagonal, which lies far lower. Polarisations, energies and gaps weren't checked against measurements. r²SCAN+rVV10's polar displacements are 21% off those measured in bulk crystals."], "members": [{"member": "GeS", "r²SCAN+rVV10": 1.971, "r²SCAN": 2.055, "PBEsol": 1.246, "PBEsol with spin–orbit coupling": 1.213, "LDA": 1.165, "HSE06": 2.403}, {"member": "Ge₂SSe (Ge and S above, Ge and Se below)", "note": "In r²SCAN+rVV10 another form lies lower. Its own record lists a doubt.", "r²SCAN+rVV10": 1.831, "r²SCAN": 1.953, "PBEsol": 1.024, "PBEsol with spin–orbit coupling": 0.986, "LDA": 0.962, "HSE06": 2.168}, {"member": "Ge₂STe (Ge and S above, Ge and Te below)", "note": "In r²SCAN+rVV10, r²SCAN, PBEsol and LDA another form lies lower. In PBEsol and LDA its energies are single points with 20×20 k-points, which is finer than in most cases. Its own record lists a doubt.", "r²SCAN+rVV10": 1.158, "r²SCAN": 1.396, "PBEsol": 0.72, "PBEsol with spin–orbit coupling": 0.669, "LDA": 0.643, "HSE06": 1.401}], "agreement": {"margin": 0.02, "all methods": {"on_each_member's_sign": {"agree": 3, "disagree": 0}, "on_each_pair's_order": {"agree": 3, "disagree": 0}}, "r²SCAN against r²SCAN+rVV10": {"on_each_member's_sign": {"agree": 3, "disagree": 0}, "on_each_pair's_order": {"agree": 3, "disagree": 0}, "mean_difference": 0.148, "mean_absolute_difference_as_percent_of_the_mean_size": 9.0, "mean_absolute_difference_in_changes_between_members_as_percent_of_their_mean_size": 18.9}, "PBEsol against r²SCAN+rVV10": {"on_each_member's_sign": {"agree": 3, "disagree": 0}, "on_each_pair's_order": {"agree": 3, "disagree": 0}, "mean_difference": -0.657, "mean_absolute_difference_as_percent_of_the_mean_size": 39.7, "mean_absolute_difference_in_changes_between_members_as_percent_of_their_mean_size": 45.4}, "PBEsol with spin–orbit coupling against r²SCAN+rVV10": {"on_each_member's_sign": {"agree": 3, "disagree": 0}, "on_each_pair's_order": {"agree": 3, "disagree": 0}, "mean_difference": -0.697, "mean_absolute_difference_as_percent_of_the_mean_size": 42.2, "mean_absolute_difference_in_changes_between_members_as_percent_of_their_mean_size": 43.8}, "LDA against r²SCAN+rVV10": {"on_each_member's_sign": {"agree": 3, "disagree": 0}, "on_each_pair's_order": {"agree": 3, "disagree": 0}, "mean_difference": -0.73, "mean_absolute_difference_as_percent_of_the_mean_size": 44.2, "mean_absolute_difference_in_changes_between_members_as_percent_of_their_mean_size": 43.5}, "HSE06 against r²SCAN+rVV10": {"on_each_member's_sign": {"agree": 3, "disagree": 0}, "on_each_pair's_order": {"agree": 3, "disagree": 0}, "mean_difference": 0.337, "mean_absolute_difference_as_percent_of_the_mean_size": 20.4, "mean_absolute_difference_in_changes_between_members_as_percent_of_their_mean_size": 23.2}}}]}